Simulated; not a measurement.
{"formula": "SrMgSn2", "space_group": "Pnma", "property": "electric field gradients and quadrupole couplings", "method": {"name": "r²SCAN", "program": "dft", "known_error": "In our tests on 74 crystals, 83 quadrupole couplings of various elements lay typically 10% from the measured ones, and within 25% four times in five, though small ones can be far off."}, "notes": ["The gradients are for atoms at rest. Vzz is the tensor's principal value of largest size. A coupling is the size of eQVzz/h, for the isotope's tabulated quadrupole moment Q (Stone, IAEA, INDC(NDS)-0833, 2021). A site's number counts its element's sites in the structure's order.", "Spin–orbit coupling is left out, which can move the gradients at and beside Sn. In our tests it moved some heavy elements' by next to nothing, and Bi's in Bi₂Se₃ by over half."], "caution": "Some of these results are doubtful; see the notes after them.", "structure": {"cell": {"a": 8.343, "b": 4.679, "c": 12.256}, "sites": [["Sr", "4c", 0.1491, 0.25, 0.1331], ["Mg", "4c", 0.0133, 0.25, 0.6431], ["Sn", "4c", 0.156, 0.25, 0.8495], ["Sn", "4c", 0.1704, 0.25, 0.4339]], "relaxed_in": "r²SCAN", "starting_structure": "a calculated one from the Alexandria database"}, "values": {"sites": {"Sr": {"Vzz_1e21_V_per_m2": 2.19, "asymmetry": 0.25, "isotope": "87Sr", "quadrupole_coupling_size_MHz": 16.2, "highest_NQR_line_MHz": 2.68}, "Mg": {"Vzz_1e21_V_per_m2": 0.63, "asymmetry": 0.38, "Vzz_axis": "along b", "isotope": "25Mg", "quadrupole_coupling_size_MHz": 3.02, "highest_NQR_line_MHz": 0.882}, "Sn1": {"Vzz_1e21_V_per_m2": -17.5, "asymmetry": 0.93}, "Sn2": {"Vzz_1e21_V_per_m2": -16.5, "asymmetry": 0.4}}}, "ground_state": {"method": "r²SCAN", "program": "dft", "energy_above_hull_meV_per_atom": 69, "magnetic_order": "none"}, "notes_on_the_results": {"notes": ["At Sr, Sn1 and Sn2, a coarser mesh of k-points may change the gradient by up to a quarter, or by 0.04 × 10²¹ V/m² where it is small.", "Where the asymmetry is near 1, Vzz's sign and axis say little."]}, "run_times": {"this_property": ["r²SCAN single point with electric field gradients, 2 runs (16 atoms): 12 s (180 k-points) and 18 s (396 k-points) on 16 vCPUs (AMD EPYC)."]}}